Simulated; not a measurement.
{"formula": "PtF3", "space_group": "R-3", "property": "relaxed structure and formation energy", "method": {"name": "r²SCAN", "program": "our DFT code", "known_error": "On oxides and halides in our tests, it missed measured formation enthalpies by 0.07 eV per atom and volumes by 1% on average. Its competing phases and elements may have used any of our builds. Put on one zero, their energies agreed within 0.13 meV per atom in nine of ten, but about one magnetic run in fifty ended in another state."}, "notes": ["The values with spin–orbit coupling rest on a further run, with no atom moved and the spins started along c. All the others leave it out. In our tests on six compounds, our DFT code and VASP differed by 0.01 eV per atom on average in the coupling's effect on the formation energy.", "The hull is built from a list of measured and predicted phases of these elements, in the same method. Most of those were relaxed by a learned potential and then loosely by DFT, which in a few left the potential's cell as it was.", "In our tests the cohesive energies of 22 transition metals missed by 0.4 eV per atom on average, and a compound carries its elements' errors in proportion.", "A label such as Pt1 counts that element's sites, in the structure's order.", "The formation energy is relative to fcc Pt and F₂ molecules.", "With spin–orbit coupling a gap in r²SCAN is usually too narrow, so it needn't be nearer the real one than the gap without.", "The magnetic orders were compared without spin–orbit coupling, which is strong on Pt, and can change which is lowest.", "r²SCAN can choose the wrong magnetic order, or give one to a crystal that really has none."], "caution": "Some of these results are doubtful; see the notes after them.", "structure": {"cell": {"a": 5.057, "c": 14.492}, "sites": [["Pt", "3a", 0, 0, 0], ["Pt", "3b", 0, 0, 0.5], ["F", "18f", 0.0237, 0.347, 0.2458]], "relaxed_in": "r²SCAN", "before_relaxation": {"source": "a calculated one from the Open Quantum Materials Database", "space_group": "R-3", "cell": {"a": 4.873, "c": 13.717}, "sites": [["Pt", "3a", 0, 0, 0], ["Pt", "3b", 0, 0, 0.5], ["F", "18f", 0.0156, 0.3128, 0.248]]}}, "values": {"formation_energy_eV_per_atom": -1.324, "energy_above_hull_meV_per_atom": 26, "cohesive_energy_eV_per_atom": 3.4, "band_gap_eV": 1.22, "gap_is_direct": false, "least_direct_gap_eV": 1.57, "density_g_per_cm3": 7.83, "volume_Å3_per_atom": 13.37, "magnetic_order": "ferromagnetic", "kind_of_order_is_decided_in_this_method": true, "net_moment_μB_per_formula_unit": 1.0, "formation_energy_with_spin_orbit_eV_per_atom": -1.338, "band_gap_with_spin_orbit_eV": 1.0, "dimensions_of_bonding": 3, "is_polar": false, "nearest_neighbours_Å": {"Pt–F": 1.96}, "neighbours": {"Pt1": "6 F at 2.18 Å [PtF₆ octahedron]", "Pt2": "6 F at 1.96 Å [PtF₆ octahedron]", "F": "2 Pt at 1.96 and 2.18 Å (132° apart)"}, "shortest_distances_of_other_pairs_Å": {"Pt–Pt": 3.79}, "lowest_mixture_of_other_formulas": [{"formula": "PtF4", "space_group": "Fdd2", "share_of_atoms": 0.938, "formation_energy_eV_per_atom": -1.44, "structure_is_from": "the Materials Project"}, {"formula": "Pt", "share_of_atoms": 0.062}], "energy_above_that_mixture_meV_per_atom": 26}, "measured": ["Measured: saturation moment per atom 0.2 μB (LiSbF6 type, 4.2 K, magnetization vs 1/H)."], "notes_on_the_results": {"notes": ["DFT reaches this structure both by itself and after a learned potential has taken the relaxation's first steps. No distortion of lower symmetry was looked for, except any that an order of spins or orbitals brings, so the crystal may be unstable against one.", "Through its 6 F, each Pt shares corners with 6 Pt (Pt–F–Pt 132°).", "Another structure of this formula, one built by analogy with a form of NiF₃, in space group R-3c, lies 28 meV per atom above the crystal.", "The band gap runs from the top of the valence bands at the zone-boundary point k = (0.5, 0, 0.5) in the majority spin to the bottom of the conduction bands at the zone-boundary point k = (0, 0.5, 1) in the other. The least direct gap within one spin lies at a point near k = (0.4, −0.29, 0.88). Here k is in the reciprocal axes of the conventional cell.", "Without a U, the gap in r²SCAN of a compound with moments on an open d shell can be several times too narrow."]}, "run_times": {"relaxation_and_ground_state": ["The learned potential PET-MAD, first guess at the structure, which DFT may not use (8 atoms): 11 s on 4 vCPUs (AMD EPYC).", "Our DFT code, r²SCAN single point, 8 runs: from 5 s (8 atoms, 100 k-points, spin-polarised) to 15 s (8 atoms, 432 k-points, spin-polarised) on 4 vCPUs (AMD EPYC), summing to 69 s.", "Our DFT code, r²SCAN single point, 4 runs (spin-polarised): from 8 s (8 atoms, 8×8×8 k-mesh) to 61 s (32 atoms, 128 k-points) on 16 vCPUs (AMD EPYC), summing to 99 s.", "Our DFT code, r²SCAN relaxation (8 atoms, 196 k-points, spin-polarised, 11 steps): 11 s on 16 vCPUs (AMD EPYC).", "Our DFT code, r²SCAN relaxation (8 atoms, 100 k-points, spin-polarised, 8 steps): 15 s on 4 vCPUs (AMD EPYC).", "Our DFT code, r²SCAN single point with band energies, 3 runs (8 atoms, 8×8×8 k-mesh, spin-polarised): from 8 s (bands at 90 k-points) to 10 s (bands at 44 k-points) on 16 vCPUs (AMD EPYC), summing to 26 s.", "Our DFT code, r²SCAN single point with band energies (8 atoms, 4×4×4 k-mesh, bands at 17 k-points, spin-polarised): 11 s on 4 vCPUs (AMD EPYC).", "Our DFT code, r²SCAN+SOC single point with band energies (8 atoms, 4×4×4 k-mesh, bands at 17 k-points): 13 s on 4 vCPUs (AMD EPYC).", "Our DFT code, r²SCAN+SOC single point with band energies (8 atoms, 4×4×4 k-mesh, with a search for the band edges over many further k-points): 7 s on 16 vCPUs (AMD EPYC).", "Together these used 46 vCPU-minutes."]}}